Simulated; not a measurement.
{"formula": "LaRhP", "space_group": "P2_13", "property": "plasma frequency and Fermi velocity", "method": {"name": "r²SCAN", "program": "The DFT code and BoltzTraP2 26.3.1", "known_error": "In our tests on 28 metals, its plasma frequencies missed the measured ones by 13% in the median and were mostly too high, most of all in the magnets Fe and FeSn, at 1.7 and 2.6 times the measured."}, "notes": ["BoltzTraP2 interpolated the bands from 60 irreducible k-points. The sums over the Fermi surface are at 300 K, without spin–orbit coupling. The plasma frequency is Drude's, unscreened. All electrons are taken to have one mean free path λ, which isn't calculated. Correlations that make electrons heavier are left out."], "caution": "The crystal's structure or ground state is in some doubt; see the notes after the results.", "structure": {"cell": {"a": 6.303}, "sites": [["La", "4a", 0.0972, 0.0972, 0.0972], ["Rh", "4a", 0.4168, 0.4168, 0.4168], ["P", "4a", 0.8236, 0.8236, 0.8236]], "relaxed_in": "r²SCAN", "starting_structure": "a calculated one from the Alexandria database"}, "values": {"plasma_frequency_eV": 1.59, "rms_fermi_velocity_1e5_m_per_s": 2.13, "resistivity_times_mean_free_path_1e-16_ohm_m2": 46.1}, "ground_state": {"method": "r²SCAN", "program": "dft", "energy_above_hull_meV_per_atom": 8, "magnetic_order": "none"}, "notes_on_the_results": {"notes": ["On their own k-mesh, these sums have 0.45 states per eV and atom at the Fermi level.", "The remaining notes are on the crystal's structure and ground state.", "The crystal lies 8 meV per atom above another structure of this formula, one from the Materials Project in space group I4_1md."]}, "run_times": {"this_property": ["r²SCAN single point with band energies (12 atoms, 250 k-points, bands at 35 k-points): 22 s on 4 vCPUs (AMD EPYC).", "r²SCAN single point with band energies, 2 runs (12 atoms, 250 k-points): 10 s (bands at 60 k-points) and 38 s (bands at 320 k-points) on 16 vCPUs (AMD EPYC).", "BoltzTraP2, band interpolation and Boltzmann transport, 2 runs (12 atoms, 8 bands): 3 s (60 irreducible k-points) and 4 s (35 irreducible k-points) on 4 vCPUs (AMD EPYC).", "Together these used 15 vCPU-minutes."]}}